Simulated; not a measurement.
{"formula": "CePdTl", "space_group": "P-62m", "property": "magnetic moments under pressure", "method": {"name": "r²SCAN, from cells of slightly less and more volume with the shape and atoms relaxed, at 0 K", "program": "dft", "known_error": "In our tests of r²SCAN on three strongly magnetic metals, the net moment's fall with pressure was within 12% of the measured one in two of them, but three times too small in YFe₂, and in 29 crystals whose d ln m/d ln V was 1 or more, another meta-GGA found no magnetic order in half, and typically differed by a factor of two in the rest."}, "notes": ["The values leave out spin–orbit coupling.", "The remaining notes are on the crystal's structure and ground state.", "r²SCAN leaves the 4f electron of trivalent Ce at the Fermi level, which can make an insulator a metal. A partly filled 4f shell has several states in r²SCAN, and a calculation can end in one that is up to 0.1 eV per atom above the lowest.", "r²SCAN can give a metal moments that are too large, or that the real one lacks, and can choose the wrong order."], "caution": "Some of these results are doubtful; see the notes after them.", "structure": {"cell": {"a": 7.914, "c": 3.966}, "sites": [["Ce", "3f", 0.4079, 0, 0], ["Pd", "1a", 0, 0, 0], ["Pd", "2d", "1/3", "2/3", 0.5], ["Tl", "3g", 0.7401, 0, 0.5]], "relaxed_in": "r²SCAN", "starting_structure": "a measured one from the Crystallography Open Database"}, "values": {"log_moment_slope_with_log_volume": null, "hydrostatic_bulk_modulus_GPa": null}, "ground_state": {"method": "r²SCAN", "program": "dft", "energy_above_hull_meV_per_atom": 0, "magnetic_order": "antiferromagnetic", "kind_of_order_is_decided_in_this_method": false}, "notes_on_the_results": {"notes": ["Under pressure the energy jumps in a strained cell, as it does where the electrons end in another state, so no slope is given.", "Its elastic constants didn't settle whether the structure is mechanically stable, and these results are for it with its symmetry kept.", "The remaining notes are on the crystal's structure and ground state.", "Learned potentials relaxed some other structures of this formula and put them higher, and DFT didn't calculate them, so one may still be lower.", "The magnetic order is undecided, since the lowest states are too close to rank with confidence.", "Spin–orbit coupling takes the ground state's density of states at the Fermi level from 0.86 to 1.25 per eV per atom. So large a change may come from a sharp peak, and is then unreliable."]}, "run_times": {"this_property": ["r²SCAN relaxation in a fixed cell, 4 runs (18 atoms, 7×7×7 k-mesh, spin-polarised): from 4.5 min to 19 min (both of those: 4 steps) on 16 vCPUs (AMD EPYC), summing to 35 min.", "r²SCAN relaxation in a fixed cell (18 atoms, 7×7×7 k-mesh, spin-polarised, 4 steps): 7.5 min on 32 vCPUs (AMD EPYC).", "r²SCAN relaxation in a fixed cell, with its SCF unconverged (18 atoms, 7×7×7 k-mesh, spin-polarised): 4.6 min on 16 vCPUs (AMD EPYC).", "Together these used 15 vCPU-hours."]}}